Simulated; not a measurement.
{"formula": "ScFeNiGe2", "space_group": "I-4m2", "property": "orbital make-up of the electronic states", "method": {"name": "r²SCAN, with Löwdin's projections of the states", "program": "our DFT code", "known_error": "In our tests on 61 crystals, our DFT code and VASP agreed within 0.05 eV on a centre and 1 point on a share nine times in ten, but another choice of orbitals often changes a share by 10 to 60% of itself, and typically moves a centre by 0.1 eV, or by 0.3 for an early metal's d and 0.7 for a metal's p."}, "notes": ["Our DFT code projects the states on free atoms' orbitals, made orthogonal by Löwdin's method, and our own script averages over energy, so counts and shares are approximate.", "A shell's centre is the mean energy of the middle 80% of its filled states, over all its element's atoms, and its marks are the means around their 10% and 90% points. Its count includes its share of the bonds, so a formally empty shell has one too.", "Energies are from the Fermi level, and states are counted down to −12 eV, or −17 for Sc 3d, Ge 4s and Ge 4p. A shell may have gaps between its marks, so its centre is a mean and needn't be a level. Weight in a distant band can pull a mark far out, and the centre too.", "Densities of states are of both spins, and are converged to about 5%, except beside narrow peaks and in dips. Those at the Fermi level are averaged over about 0.1 eV, so beside a steep edge they take in its tail.", "The rest of the states lies in shells that aren't named, such as most elements' outer s, or in no orbital, as between the atoms. Most metals' empty p shells aren't projected on, so their neighbours' counts and shares take in part of that weight.", "The d shell of Sc is wide enough to take in part of the neighbours' states, so its weight in the filled states and at the Fermi level can be too high.", "The remaining notes are on the crystal's structure and ground state.", "r²SCAN puts the magnetic metals Cr, Fe and Co too low in energy beside many of their compounds, so one that has been made can seem unstable, most of all where that element is among its competing phases.", "r²SCAN can give a metal moments that are too large, or that the real one lacks, and can choose the wrong order."], "caution": "The crystal's structure or ground state is in some doubt; see the notes after the results.", "structure": {"cell": {"a": 3.87, "c": 10.201}, "sites": [["Sc", "2a", 0, 0, 0], ["Fe", "2c", 0, 0.5, 0.25], ["Ni", "2d", 0, 0.5, 0.75], ["Ge", "4e", 0, 0, 0.3816]], "relaxed_in": "r²SCAN", "starting_structure": "a calculated one from the Alexandria database"}, "values": {"filled_shells": {"Sc 3d": {"electrons_per_atom": 1.9, "centre_eV": -2.13, "lower_mark_eV": -6.7, "upper_mark_eV": -0.3}, "Fe 3d": {"electrons_per_atom": 6.8, "centre_eV": -2.73, "lower_mark_eV": -4.6, "upper_mark_eV": -0.6}, "Ni 3d": {"electrons_per_atom": 8.9, "centre_eV": -2.13, "lower_mark_eV": -3.7, "upper_mark_eV": -0.9}, "Ge 4s": {"electrons_per_atom": 1.4, "centre_eV": -9.65, "lower_mark_eV": -11.5, "upper_mark_eV": -5.1}, "Ge 4p": {"electrons_per_atom": 3.3, "centre_eV": -3.78, "lower_mark_eV": -6.8, "upper_mark_eV": -1.2}}, "states_at_the_fermi_level_per_eV_per_atom": 0.48, "mean_states_per_eV_per_atom_in_ranges_from_the_fermi_level": {"−1.5 to 0 eV": 0.77, "−0.3 to 0 eV": 0.53, "0 to 0.3 eV": 0.53, "0 to 1.5 eV": 0.59}, "shares_at_the_fermi_level_percent": {"Fe 3d": 40, "Sc 3d": 29, "Ni 3d": 14, "Ge 4p": 11, "Ge 4s": 1, "the rest": 5}, "states_at_the_fermi_level_per_eV_per_atom_of_its_element": {"Sc 3d": 0.69, "Fe 3d": 0.95, "Ni 3d": 0.33, "Ge 4s": 0.01, "Ge 4p": 0.14}}, "ground_state": {"method": "r²SCAN", "program": "our DFT code", "energy_above_hull_meV_per_atom": 93, "magnetic_order": "antiferromagnetic"}, "notes_on_the_results": {"notes": ["Within 1.5 eV of the Fermi level the density of states, per eV and atom and averaged over about 0.1 eV, is highest (1.02) at −1.40 eV. Within 1.5 eV of the Fermi level it is lowest (0.41) at +0.60 eV.", "The remaining notes are on the crystal's structure and ground state.", "In its magnetic order, a distortion strains the crystal by up to 0.3%, which is averaged out in the structure that is given."]}, "run_times": {"this_property": ["Our DFT code, r²SCAN single point with density of states (10 atoms, 448 k-points, 2,352-point k-mesh for the density of states, spin-polarised): 6.3 min on 16 vCPUs (Intel Xeon)."]}}